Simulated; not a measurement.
{"formula": "Au9Zn4", "space_group": "I4/m", "property": "electric field gradients and quadrupole couplings", "method": {"name": "r²SCAN", "program": "dft", "known_error": "These runs use's own PAW data, which differ from the ground state's."}, "notes": ["The gradients are for atoms at rest. Vzz is the tensor's principal value of largest size. A coupling is the size of eQVzz/h, for the isotope's tabulated quadrupole moment Q (Stone, IAEA, INDC(NDS)-0833, 2021). A site's number counts its element's sites in the structure's order.", "Spin–orbit coupling is left out, which can move the gradients at and beside Au. In our tests it moved some heavy elements' by next to nothing, and Bi's in Bi₂Se₃ by over half."], "caution": "Some of these results are doubtful; see the notes after them.", "values": {"sites": {"Au1": {"Vzz_1e21_V_per_m2": -5.97, "asymmetry": 0.0, "Vzz_axis": "along c", "isotope": "197Au", "quadrupole_coupling_size_MHz": 79.0, "highest_NQR_line_MHz": 39.5}, "Au2": {"Vzz_1e21_V_per_m2": 6.71, "asymmetry": 0.17, "Vzz_axis": "at right angles to c", "isotope": "197Au", "quadrupole_coupling_size_MHz": 88.8, "highest_NQR_line_MHz": 44.6}, "Au3": {"Vzz_1e21_V_per_m2": -7.12, "asymmetry": 0.81, "Vzz_axis": "at right angles to c", "isotope": "197Au", "quadrupole_coupling_size_MHz": 94.2, "highest_NQR_line_MHz": 52.0}, "Zn": {"Vzz_1e21_V_per_m2": -2.08, "asymmetry": 0.93, "isotope": "67Zn", "quadrupole_coupling_size_MHz": 6.13, "highest_NQR_line_MHz": 1.64}}}, "structure": {"cell": {"a": 10.205, "c": 4.102}, "sites": [["Au", "2a", 0, 0, 0], ["Au", "8h", 0.0918, 0.3827, 0], ["Au", "8h", 0.3099, 0.5694, 0], ["Zn", "8h", 0.1345, 0.7658, 0]], "relaxed_in": "r²SCAN", "starting_structure": "a calculated one from the Open Quantum Materials Database"}, "ground_state": {"method": "r²SCAN", "program": "dft", "energy_above_hull_meV_per_atom": 11, "magnetic_order": "none"}, "notes_on_the_results": {"notes": ["At Au1, a coarser mesh of k-points changes the gradient by 6%.", "By Löwdin's projections in the DFT code, Au1's d orbitals hold 9.77 electrons, and dxy + dx²−y² − (dxz + dyz)/2 − dz² is 0.00, with z along the axis of Vzz; Au2's d orbitals hold 9.79 electrons, and dxy + dx²−y² − (dxz + dyz)/2 − dz² is −0.01, with z along the axis of Vzz; Au3's d orbitals hold 9.78 electrons, and dxy + dx²−y² − (dxz + dyz)/2 − dz² is +0.01, with z along the axis of Vzz. These counts move charge from anions to cations, so they compare only between sites with like neighbours, and to about 0.03 electron. A positive imbalance makes Vzz more positive, but uneven p orbitals, which aren't counted, often outweigh it.", "The gradient at Au1, Au2 and Au3 is less sure than the known error says. Those of linear gold(I) were 11 to 38% too small, and those of square-planar gold(III) up to 1.9 mm/s off, most of all where the measured one is near zero.", "At Zn, a coarser mesh of k-points may change the gradient by up to a quarter, or by 0.04 × 10²¹ V/m² where it is small.", "Where the asymmetry is near 1, Vzz's sign and axis say little."]}, "run_times": {"this_property": ["r²SCAN single point with electric field gradients (13 atoms, 1,029 k-points): 2.0 min on 4 vCPUs (Intel Xeon).", "r²SCAN single point with electric field gradients on a coarser k-mesh as a check (13 atoms, 648 k-points): 67 s on 4 vCPUs (Intel Xeon).", "r²SCAN single point (13 atoms, 648 k-points): 18 s on 16 vCPUs (AMD EPYC).", "Together these used 17 vCPU-minutes."]}}